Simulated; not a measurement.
{"formula": "RbMgF3", "space_group": "P6_3/mmc", "property": "elastic stiffness", "method": {"name": "r²SCAN, from the stresses under strains of about 1% with the atoms relaxed, at 0 K", "program": "dft", "known_error": "In our tests of r²SCAN on semiconductors and insulators without moments, the bulk modulus was typically 6% from the measured one (167 crystals), and the shear modulus 4%, mostly too high (57)."}, "notes": ["The constants are the independent ones, in Voigt's notation, with x along a and y in the plane of a and b.", "The first three moduli are a polycrystal's, as Hill's means of Reuss's and Voigt's bounds, and they give the sound speeds and the Debye temperature. The hydrostatic bulk modulus is a single crystal's, in the limit of zero pressure. The minimum conductivity is Cahill's estimate of what vibrations alone would carry in the same solid fully disordered, at high temperature, and isn't the crystal's.", "An elastically stable crystal can still have unstable vibrations.", "The remaining notes are on the crystal's structure and ground state.", "The gap of a halide in r²SCAN is typically 25 to 35% too narrow, by our tests."], "values": {"bulk_modulus_GPa": 65.2, "shear_modulus_GPa": 39.7, "young_modulus_GPa": 99.1, "poisson_ratio": 0.25, "elastically_stable": true, "elastic_constants_GPa": {"C11": 116, "C12": 38.1, "C13": 36.5, "C33": 133, "C44": 37.8}, "density_g_per_cm3": 3.98, "hydrostatic_bulk_modulus_GPa": 65.1, "bulk_modulus_bounds_GPa": [65.1, 65.3], "shear_modulus_bounds_GPa": [39.6, 39.8], "universal_anisotropy_index": 0.03, "bulk_over_shear_modulus": 1.64, "young_moduli_along_x_y_z_GPa": [98.5, 98.5, 116], "linear_compressibilities_along_x_y_z_per_TPa": [5.41, 5.41, 4.54], "longitudinal_sound_speed_km_per_s": 5.45, "transverse_sound_speed_km_per_s": 3.16, "mean_sound_speed_km_per_s": 3.51, "debye_temperature_K": 434, "minimum_lattice_thermal_conductivity_W_per_m_K": 1.1}, "structure": {"cell": {"a": 5.827, "c": 14.191}, "sites": [["Rb", "2b", 0, 0, 0.25], ["Rb", "4f", "1/3", "2/3", 0.0977], ["Mg", "2a", 0, 0, 0], ["Mg", "4f", "1/3", "2/3", 0.6528], ["F", "6h", 0.5202, 0.0404, 0.25], ["F", "12k", 0.1659, 0.3318, 0.5797]], "relaxed_in": "r²SCAN", "starting_structure": "a calculated one from the Materials Project"}, "ground_state": {"method": "r²SCAN", "program": "dft", "energy_above_hull_meV_per_atom": 0, "magnetic_order": "none"}, "run_times": {"this_property": ["r²SCAN relaxation in a fixed cell for the elastic constants, 4 runs (30 atoms, 50 k-points): from 9 s (4 steps) to 11 s (3 steps) on 16 vCPUs (AMD EPYC), summing to 41 s."]}}